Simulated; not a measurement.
{"formula": "Hf2Zr4Ga3C3", "space_group": "C2/c", "property": "electric field gradients and quadrupole couplings", "method": {"name": "r²SCAN", "program": "dft", "known_error": "In our tests on 74 crystals, 83 quadrupole couplings of various elements lay typically 10% from the measured ones, and within 25% four times in five, though small ones can be far off."}, "notes": ["The gradients are for atoms at rest. Vzz is the tensor's principal value of largest size. A coupling is the size of eQVzz/h, for the isotope's tabulated quadrupole moment Q (Stone, IAEA, INDC(NDS)-0833, 2021). A site's number counts its element's sites in the structure's order.", "Spin–orbit coupling is left out, which can move the gradients at and beside Hf. In our tests it moved some heavy elements' by next to nothing, and Bi's in Bi₂Se₃ by over half."], "caution": "Some of these results are doubtful; see the notes after them.", "values": {"sites": {"Hf": {"Vzz_1e21_V_per_m2": 6.58, "asymmetry": 0.06, "isotope": "177Hf", "quadrupole_coupling_size_MHz": 536, "highest_NQR_line_MHz": 115}, "Zr1": {"Vzz_1e21_V_per_m2": 3.08, "asymmetry": 0.01, "isotope": "91Zr", "quadrupole_coupling_size_MHz": 13.1, "highest_NQR_line_MHz": 3.93}, "Zr2": {"Vzz_1e21_V_per_m2": 3.08, "asymmetry": 0.03, "isotope": "91Zr", "quadrupole_coupling_size_MHz": 13.1, "highest_NQR_line_MHz": 3.93}, "Ga1": {"Vzz_1e21_V_per_m2": -17.2, "asymmetry": 0.11, "Vzz_axis": "at 38° to its shortest bond (to Hf)", "isotope": "69Ga", "quadrupole_coupling_size_MHz": 71.0, "highest_NQR_line_MHz": 35.6}, "Ga2": {"Vzz_1e21_V_per_m2": -17.1, "asymmetry": 0.11, "Vzz_axis": "at 38° to its shortest bond (to Hf)", "isotope": "69Ga", "quadrupole_coupling_size_MHz": 70.8, "highest_NQR_line_MHz": 35.5}, "C1": {"Vzz_1e21_V_per_m2": 0.29, "asymmetry": 0.92}, "C2": {"Vzz_1e21_V_per_m2": 0.25, "asymmetry": 0.23}}}, "structure": {"cell": {"a": 9.938, "b": 5.743, "c": 14.455, "beta": 103.24}, "sites": [["Hf", "8f", 0.0553, 0.084, 0.9137], ["Zr", "8f", 0.1136, 0.4179, 0.0909], ["Zr", "8f", 0.2191, 0.416, 0.4091], ["Ga", "4e", 0, 0.6032, 0.25], ["Ga", "8f", 0.1569, 0.0739, 0.2499], ["C", "4c", 0.25, 0.25, 0], ["C", "8f", 0.0827, 0.248, 0.5]], "relaxed_in": "r²SCAN", "starting_structure": "a calculated one from the Open Quantum Materials Database"}, "ground_state": {"method": "r²SCAN", "program": "dft", "energy_above_hull_meV_per_atom": 55, "magnetic_order": "none"}, "notes_on_the_results": {"notes": ["By Löwdin's projections, Ga1's p orbital along the axis of Vzz holds 1.08 electrons, and the two across it 0.63 each on average; Ga2's p orbital along the axis of Vzz holds 1.08 electrons, and the two across it 0.63 each on average. These counts move charge from anions to cations, so they compare only between sites with like neighbours, and to about 0.03 electron. In our tests such counts followed large changes of a gradient, but not always those of about 10%.", "At Hf, Zr1, Zr2, C1 and C2, a coarser mesh of k-points may change the gradient by up to a quarter, or by 0.04 × 10²¹ V/m² where it is small.", "Where the asymmetry is near 1, Vzz's sign and axis say little."]}, "run_times": {"this_property": ["r²SCAN single point with electric field gradients, 2 runs (24 atoms): 40 s (243 k-points) and 1.8 min (484 k-points) on 16 vCPUs (Intel Xeon).", "r²SCAN single point (24 atoms, 243 k-points): 65 s on 16 vCPUs (Intel Xeon).", "Together these used 57 vCPU-minutes."]}}